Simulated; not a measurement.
{"formula": "Cs3La3PuO8", "space_group": "R-3m", "property": "relaxed structure and formation energy", "method": {"name": "r²SCAN+U (U = 1 eV on Pu)", "program": "dft", "known_error": "On 18 oxides and halides of Np and Pu in our tests, each left out of the fit of its elements' energies, it missed measured formation enthalpies by 0.04 eV per atom on average, but, partly against estimated enthalpies, it put some halides 0.05 to 0.27 too low."}, "notes": ["A learned potential took the relaxation's first steps, and DFT finished it. No distortion of lower symmetry was looked for, except any that an order of spins or orbitals brings, so the crystal may be unstable against one.", "The values with spin–orbit coupling rest on a further run, with no atom moved and the spins started along c. All the others leave it out.", "The hull is built from a list of measured and predicted phases of these elements, in the same method. Most of those were relaxed by a learned potential and then loosely by DFT, which in a few left the potential's cell as it was.", "The energies of the metals with a U, and of O₂, F₂ and Cl₂, each have a shift that is fitted to measured formation enthalpies.", "The density takes Pu's mass number as 244.", "A label such as O1 counts that element's sites, in the structure's order.", "The formation energy is relative to bcc Cs, double hcp La, Pu's fitted energy and O₂'s fitted energy.", "Our list of phases has no other structure of this formula, so none was compared.", "The moments on plutonium are the spins alone, without the orbital moment, which opposes the spin and is usually as large or larger. The real moments on plutonium, and their order, may be quite different, or they may vanish.", "Plutonium has no stable isotope, so this crystal is radioactive.", "The formation energy isn't corrected for spin–orbit coupling.", "In our tests on NpO₂ and PuO₂, the gap in r²SCAN+U was 0.9 to 1.4 eV too narrow (against the measured gaps in McCleskey et al., J. Appl. Phys. 113, 013515, 2013).", "r²SCAN+U can choose the wrong magnetic order, or give one to a crystal that really has none."], "caution": "Some of these results are doubtful; see the notes after them.", "structure": {"cell": {"a": 7.415, "c": 20.843}, "sites": [["Cs", "9d", 0.5, 0, 0.5], ["La", "9e", 0.5, 0, 0], ["Pu", "3a", 0, 0, 0], ["O", "6c", 0, 0, 0.2779], ["O", "18h", 0.1551, 0.8449, 0.0524]], "relaxed_in": "r²SCAN+U (U = 1 eV on Pu)", "before_relaxation": {"source": "a calculated one from the Alexandria database", "space_group": "R-3m", "cell": {"a": 7.423, "c": 21.025}, "sites": [["Cs", "9d", 0.5, 0, 0.5], ["La", "9e", 0.5, 0, 0], ["Pu", "3a", 0, 0, 0], ["O", "6c", 0, 0, 0.279], ["O", "18h", 0.1541, 0.8459, 0.0525]]}}, "values": {"formation_energy_eV_per_atom": -3.001, "energy_above_hull_meV_per_atom": 22, "band_gap_eV": 1.88, "gap_is_direct": false, "least_direct_gap_eV": 2.0, "density_g_per_cm3": 5.96, "volume_Å3_per_atom": 22.06, "magnetic_order": "ferromagnetic", "kind_of_order_is_decided_in_this_method": false, "net_moment_μB_per_formula_unit": 4.0, "band_gap_with_spin_orbit_eV": 1.79, "dimensions_of_bonding": 3, "is_polar": false, "nearest_neighbours_Å": {"Pu–O": 2.27, "La–O": 2.43, "Cs–O": 3.16}, "neighbours": {"Cs": "6 O at 3.16 Å", "La": "6 O (2 at 2.43 and 4 at 2.47 Å) [LaO₆ octahedron, angles 73 to 107°]", "Pu": "6 O at 2.27 Å [PuO₆ octahedron, angles 81 to 99°]", "O1": "3 La at 2.43 Å and 3 Cs at 3.16 Å", "O2": "1 Pu at 2.27 Å, 2 La at 2.47 Å and 2 Cs at 3.16 Å"}, "shortest_distances_of_other_pairs_Å": {"Cs–Cs": 3.71, "La–La": 3.71, "La–Pu": 3.71}, "lowest_mixture_of_other_formulas": [{"formula": "CsLaO2", "space_group": "P6_3/mmc", "share_of_atoms": 0.8, "formation_energy_eV_per_atom": -2.875, "structure_is_from": "the Materials Project"}, {"formula": "PuO2", "space_group": "Fm-3m", "share_of_atoms": 0.2, "formation_energy_eV_per_atom": -3.613, "structure_is_from": "the Materials Project"}], "energy_above_that_mixture_meV_per_atom": 22}, "notes_on_the_results": {"notes": ["Through its 6 O, La shares edges with 4 La and 2 Pu. Through its 6 O, Pu shares edges with 6 La. That count leaves out Cs.", "The magnetic order is undecided, since the lowest states are too close to rank with confidence. The spins lie 7.4 Å or more apart and hardly couple, so they would be paramagnetic at all but the lowest temperatures.", "Occupations of the f shells' natural orbitals, out of 1 for each spin, with U = 1 eV on Pu: Pu, majority 0.99 × 2, 0.98 × 2, 0.20, 0.11 × 2 and minority 0.15, 0.09 × 2, 0.05, 0.04 × 2, 0.00. These 5f orbitals are found without spin–orbit coupling, which would mix them, so the real states are combinations of them.", "The electrons with a U may settle in several states, and this is the lowest that a search found in this cell.", "The band gap is indirect, from Γ to the zone-boundary point k = (0.5, 0, 0.5). Both edges of the gap belong to the majority spin. The least direct gap within one spin lies at a point near k = (0, 0.35, 0.11). Here k is in the reciprocal axes of the conventional cell."]}, "run_times": {"relaxation_and_ground_state": ["The learned potential PET-OMat, first guess at the structure, which DFT may not use (15 atoms): 7 s on 4 vCPUs (AMD EPYC).", "r²SCAN+U single point, 8 runs (spin-polarised): from 15 s (15 atoms, 25 k-points, light settings) to 44 s (15 atoms, 3×3×3 k-mesh) on 4 vCPUs (Intel Xeon), summing to 3.8 min.", "r²SCAN+U single point, 5 runs (spin-polarised): from 21 s (30 atoms, 16 k-points, light settings) to 38 s (30 atoms, 18 k-points, light settings) on 16 vCPUs (Intel Xeon), summing to 2.5 min.", "r²SCAN+U search for the lowest filling of the orbitals, 2 runs (15 atoms, 2×2×2 k-mesh, spin-polarised, light settings): 26 to 30 s each on 4 vCPUs (Intel Xeon).", "r²SCAN+U relaxation (15 atoms, 3×3×3 k-mesh, spin-polarised, 6 steps): 26 s on 16 vCPUs (AMD EPYC).", "r²SCAN+U single point with band energies, 2 runs (15 atoms, 128 k-points, spin-polarised): 35 s (bands at 39 k-points) and 42 s (bands at 27 k-points) on 16 vCPUs (Intel Xeon).", "r²SCAN+U single point with band energies (15 atoms, 25 k-points, bands at 12 k-points, spin-polarised): 71 s on 4 vCPUs (Intel Xeon).", "r²SCAN+U+SOC single point with band energies (15 atoms, 25 k-points, bands at 12 k-points): 86 s on 16 vCPUs (Intel Xeon).", "Together these used 1.9 vCPU-hours."]}}